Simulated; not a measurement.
{"step": "Si(CH3)2(N(C(CH3)(NCH(CH3)2))(CH(CH3)2))* → iPr-amd* + Si(CH3)2*", "abbreviations": {"iPr-amd": "N,N'-diisopropylacetamidinate, C8H17N2"}, "face": "Cu(111)", "about": "Part of a network of reactions for the thermal atomic layer deposition of Cu on itself. The slab was cut from the crystal at rev-vdW-DF2's lattice (a = 3.608 Å), and is 6.2 Å thick, with its lowest 50% of atoms held. In rev-vdW-DF2's tests of this slab with Cl, CO and an adatom, a finer k-mesh than the energies' moved an energy of adsorption by up to 0.02 eV (1.4%), a wider cell (where the site was the same) by 0.03 eV (2.2%), and more held layers by 0.04 eV (3.0%), where the percentages are of those energies' mean size.", "method": "Plane-wave PAW DFT in our DFT code. rev-vdW-DF2 made the structures and vibrations, from starts that learned potentials proposed, and r²SCAN+rVV10, optB88-vdW and RPBE are single points on those structures. optB88-vdW is close kin to rev-vdW-DF2, so their agreement shows little, and RPBE has no dispersion, so it binds large fragments too weakly. A star marks what is adsorbed. Each fragment is alone in its cell on a clean face, where a film that grows is crowded and rough. Energies are electronic, with no zero-point energy unless they say so. The slab is Cu100, with its lowest 50 atoms held, in a cell of 1.41 nm² by 25 Å, with a dipole correction. Its k-mesh is 2×2 shifted for structures and 3×3 shifted for energies, which are extrapolated from a Gaussian smearing of 0.2 eV. Each energy had a search for lower electronic states. rev-vdW-DF2's also tested for a magnet, and the other methods have spin only where it found one. Wavenumbers are with the slab held still, so by the reduced mass the stretch of a bond to one of its atoms is too low, by up to about half where that atom is much the lighter. Reactants and products are each at their lowest found, and apart, from runs that aren't among those timed here. Atoms count as bonded within 1.22 times the sum of their covalent radii plus 0.1 Å, and hollows of different stacking aren't told apart.", "search": "The learned potential PET-MAD began 18 scans and 40 guesses with the bonds half made, and refined the lowest, which it also tried at 24 other places. Another learned potential climbed from 32 copies of the lowest tops. DFT tried 3 of the lowest paths, and a lower one may exist. Moves between sites and conformers are taken to be faster than the step. One calculator jumped between all these structures, which is the likely cause of any warning on its trajectory's energy.", "known_errors": ["Against 15 barriers of small molecules on Ru, Rh, Ir and NiAl, derived from measurements (three are those of functionals that match molecular beams, one of them RPBE), the mean absolute error was 0.41 eV (46% of the mean size) in rev-vdW-DF2, 0.50 (55%) in r²SCAN+rVV10, 0.35 (39%) in optB88-vdW and 0.16 (18%) in RPBE. On average rev-vdW-DF2 put the 7 from the gas 0.56 eV (77%) too low, the 5 splittings on the surface 0.29 eV (31%) too low and the 3 recombinations 0.28 eV (22%) too high. In rev-vdW-DF2, 29 differences between them of over 0.2 eV (0.87 on average) were 58% off, and 86% had the right sign. So rev-vdW-DF2 missed our pass mark (0.2 eV and 25%, with differences under 50% off and 85% right in sign). RPBE met it. Trends between faces are barely tested. No measured case had a halogen, a precursor or a large ligand, or was on Mo or a silicide.", "A random 162 steps were searched again on PET-MAD alone, about three times as hard and from another seed. In rev-vdW-DF2 its top was over 0.1 eV lower (about 14% of a typical barrier) in 24, and that much higher in 11. Only 10 of the lower ones were converged saddles that lead to the products, and those were at most 0.5 eV lower.", "As a test of the program alone, VASP made r²SCAN+rVV10 single points on the same structures for 1099 steps of smaller fragments without spin. Its barriers differed from our DFT code's by a mean 0.004 eV (0.6% of their mean size), and by at most 0.03."], "outcome": "The top is a saddle that was converged on DFT's forces, with a negative curvature along its mode. DFT relaxations from its two sides gave the structures before and after it. Those could stop at 0.05 eV/Å, so either may be a shelf and no true minimum.", "top_above_the_reactants_eV": {"rev-vdW-DF2": 0.67, "r²SCAN+rVV10": 0.63, "optB88-vdW": 0.71, "RPBE": 0.92, "range": "0.29 eV, 40% of their mean size (0.08 eV without RPBE)"}, "reaction_energy_eV": {"rev-vdW-DF2": 0.37, "r²SCAN+rVV10": 0.28, "optB88-vdW": 0.43, "RPBE": 0.14, "range": "0.29 eV, 95% of their mean size (0.15 eV without RPBE)", "signs": "agree"}, "rates": {"about": "By transition-state theory, at kT/h over the highest in free energy of the top and the two sides, with no tunnelling, diffusion or count of equivalent paths. Where two fragments meet, a constant is per site, and is to be multiplied by both coverages. The adsorbate's atoms vibrate harmonically on a rigid slab, with imaginary modes and those under 50 cm⁻¹ raised to that, which understates the entropy of what is loosely bound.", "°C": [200, 300, 400], "forward": {"rev-vdW-DF2_zero_point_change_to_the_top_eV": -0.06, "rev-vdW-DF2_prefactor_over_the_top_at_300_°C_per_s": "4.9e+12", "log10_rate_constant_per_s": {"rev-vdW-DF2": [6.1, 7.3, 8.1], "r²SCAN+rVV10": [6.6, 7.7, 8.5], "optB88-vdW": [5.7, 7.0, 7.8], "RPBE": [3.5, 5.2, 6.3], "range": [3.1, 2.5, 2.2], "range_without_RPBE": [0.9, 0.7, 0.7]}}, "backward": {"rev-vdW-DF2_zero_point_change_to_the_top_eV": 0.03, "rev-vdW-DF2_prefactor_over_the_top_at_300_°C_per_s": "4.8e+10", "log10_rate_constant_per_s": {"rev-vdW-DF2": [7.2, 7.8, 8.2], "r²SCAN+rVV10": [6.8, 7.4, 7.9], "optB88-vdW": [7.5, 8.0, 8.4], "RPBE": [2.2, 3.6, 4.7], "range": [5.3, 4.4, 3.7], "range_without_RPBE": [0.7, 0.6, 0.5]}}}, "in_rev-vdW-DF2": {"apart": {"Si(CH3)2(N(C(CH3)(NCH(CH3)2))(CH(CH3)2))*": "N to 1 Cu; Si to 3 Cu", "iPr-amd*": "N to 1 Cu (×2)", "Si(CH3)2*": "Si to 3 Cu"}, "along_the_path": {"before": {"eV_against_the_top_on_the_structures_mesh": -0.51, "parting_N17–Si28_Å": 1.87, "bonded": "N to 1 Cu; Si to 3 Cu"}, "top": {"eV_against_the_top_on_the_structures_mesh": 0.0, "parting_N17–Si28_Å": 2.79, "bonded": "N to 1 Cu (×2); Si to 3 Cu"}, "after": {"eV_against_the_top_on_the_structures_mesh": -0.21, "parting_N17–Si28_Å": 4.23, "bonded": "N to 1 Cu (×2); Si to 3 Cu"}}, "at_the_top": {"bonds_to_the_slab_Å": {"N6–Cu(s)": [2.0], "N17–Cu(s)": [2.06], "Si28–Cu(s)": [2.41, 2.45, 2.48]}, "own_bonds_Å": {"C1–C5": 1.52, "C5–N6": 1.32, "N6–C7": 1.49, "C7–C9": 1.53, "C7–C13": 1.53, "C5–N17": 1.37, "N17–C18": 1.49, "C18–C20": 1.53, "C18–C24": 1.52, "Si28–C29": 1.9, "Si28–C33": 1.9}, "bader_charge_e": -0.18, "bader_charges_e": {"C1": 0.02, "C5": 0.98, "N6": -1.1, "C7": 0.32, "C9": 0.02, "C13": 0.02, "N17": -1.06, "C18": 0.34, "C20": 0.01, "C24": -0.0, "Si28": 1.59, "C29": -0.69, "C33": -0.69}, "work_function_eV": {"clean": 5.04, "with_it": 3.78}, "d_band_centre_of_the_bonded_atoms_when_clean_eV": -2.45, "largest_move_of_a_slab_atom_Å": 0.35, "wavenumbers_cm-1": "122i 45 51 69 81 95 106 108 115 136 144 154 162 173 185 190 204 208 212 241 242 255 263 283 285 297 363 382 412 435 461 495 502 590 624 638 673 691 722 725 764 800 838 857 893 893 896 928 932 985 1001 1012 1080 1098 1114 1119 1150 1161 1202 1211 1267 1271 1283 1310 1323 1327 1342 1349 1355 1367 1377 1385 1392 1402 1413 1414 1419 1424 1429 1431 1436 1444 1448 1461 1493 2686 2804 2886 2915 2916 2923 2926 2935 2967 2968 2977 2986 2987 2996 2996 3012 3014 3018 3022 3030 3056 3063 3123", "structure_Å": "C1 0.00 0.00 4.47; H2 0.97 -0.27 4.91; H3 -0.73 -0.74 4.79; H4 -0.30 0.97 4.89; C5 0.09 0.09 2.95; N6 -0.42 -0.86 2.19; C7 -0.99 -2.12 2.75; H8 -1.17 -2.73 1.83; C9 0.01 -2.96 3.54; H10 0.18 -2.60 4.57; H11 0.98 -2.98 3.01; H12 -0.36 -3.99 3.60; C13 -2.38 -2.01 3.38; H14 -2.42 -1.46 4.33; H15 -3.09 -1.53 2.68; H16 -2.76 -3.03 3.57; N17 0.67 1.20 2.40; C18 1.67 1.86 3.28; H19 1.24 1.98 4.29; C20 2.94 0.99 3.41; H21 2.72 -0.04 3.71; H22 3.45 0.94 2.43; H23 3.64 1.43 4.13; C24 2.08 3.25 2.84; H25 1.23 3.90 2.59; H26 2.67 3.74 3.63; H27 2.76 3.20 1.96; Si28 -1.58 2.79 1.96; C29 -2.66 1.66 3.05; H30 -2.76 0.64 2.65; H31 -3.66 2.12 3.04; H32 -2.30 1.63 4.09; C33 -1.17 4.17 3.20; H34 -0.61 5.01 2.77; H35 -0.65 3.78 4.08; H36 -2.16 4.56 3.53; Cu(s) -0.43 -0.85 0.19; Cu(s) 0.86 1.36 0.35; Cu(s) -1.73 1.37 -0.03; Cu(s) -2.99 3.57 0.07; Cu(s) -0.44 3.56 -0.02"}}, "notes": ["Whatever has over nine atoms other than H is in a wider cell than the rest. Each energy is taken against its own cell's clean slab."], "run_times": ["a search for a fragment's poses with the learned potential PET-MAD (136 atoms): 1,195 s on 16 vCPUs (AMD EPYC).", "a search for a step's saddles with the learned potential PET-MAD (136 atoms): 1,303 s on 16 vCPUs (AMD EPYC).", "rev-vdW-DF2 search for a saddle and its ends in our DFT code, with the learned potential PET-MAD choosing the steps (136 atoms): 2,692 s on 16 vCPUs (Intel Xeon).", "rev-vdW-DF2 relaxation of a slab in our DFT code (100 atoms): 52 s on 16 vCPUs (AMD EPYC).", "rev-vdW-DF2 single point on a slab in our DFT code, with a search for lower electronic states, 2 runs (100 atoms): 39 to 812 s each on 16 vCPUs (AMD EPYC, Intel Xeon).", "r²SCAN+rVV10 single point on a slab in our DFT code, with a search for lower electronic states, 2 runs (100 to 136 atoms): 264 to 396 s each on 16 vCPUs (AMD EPYC).", "optB88-vdW single point on a slab in our DFT code, with a search for lower electronic states, 2 runs (100 to 136 atoms): 157 to 194 s each on 16 vCPUs (AMD EPYC, Intel Xeon).", "RPBE single point on a slab in our DFT code, with a search for lower electronic states, 2 runs (100 to 136 atoms): 118 to 194 s each on 16 vCPUs (Intel Xeon).", "searches for saddles and their ends with a learned potential, and not DFT (136 atoms): 23 s on one shared H100.", "a run of our DFT code that needed more memory (136 atoms): 1,920 s on 16 vCPUs (Intel Xeon).", "rev-vdW-DF2 single point on a slab in our DFT code, with a search for lower electronic states (136 atoms): 1,036 s on 32 vCPUs (Intel Xeon).", "rev-vdW-DF2 force constants of an adsorbate by finite differences in our DFT code, 6 runs (136 atoms): 1,258 to 4,662 s each on 16 vCPUs (AMD EPYC, Intel Xeon)."]}